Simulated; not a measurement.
{"formula": "C6H6BBrO2", "space_group": "P-1", "property": "relaxed structure and formation energy", "method": {"name": "r²SCAN+rVV10", "program": "dft", "known_error": "On molecular and organic crystals with hydrogen in our tests, none with a Hubbard U, it put 14 formation energies 0.1 eV per atom below their measured enthalpies, and made volumes 5% too small, on average. Its competing phases and elements may have used any of our builds. Put on one zero, their energies agreed within 0.13 meV per atom in nine of ten, but about one magnetic run in fifty ended in another state."}, "notes": ["The hull is built from a list of measured and predicted phases of these elements, in the same method. Most of those were relaxed by a learned potential and then loosely by DFT, which in a few left the potential's cell as it was.", "The formation energy leaves out zero-point energy, which matters with so much hydrogen.", "The cohesive energy is relative to free atoms, and not to free molecules.", "An organic compound can lie far above the hull and still keep, since its bonds change only over high barriers.", "The groups are judged by their atoms' distances, and leave out bonds to metals.", "A label such as C1 counts that element's sites, in the structure's order.", "Our list of phases has no other structure of this formula, so none was compared.", "In a crystal of molecules, the gap in r²SCAN+rVV10 was typically 35 to 45% narrower than by G₀W₀ in our tests."], "values": {"formation_energy_eV_per_atom": -0.443, "energy_above_hull_meV_per_atom": 187, "cohesive_energy_eV_per_atom": 5.05, "band_gap_eV": 3.84, "gap_is_direct": true, "least_direct_gap_eV": 3.84, "density_g_per_cm3": 1.93, "volume_Å3_per_atom": 10.81, "magnetic_order": "none", "covalent_groups_of_non_metals_per_formula_unit": {"C6H6BBrO2": 1}, "dimensions_of_bonding": 0, "is_polar": false, "nearest_neighbours_Å": {"H–O": 0.98, "C–H": 1.08, "B–O": 1.37, "C–C": 1.39, "C–Br": 1.92}, "neighbours": {"C1": "2 C at 1.40 Å (116° apart) and 1 B at 1.56 Å", "C2, C3, C5 and C6": "1 H at 1.08 Å and 2 C at 1.39 to 1.40 Å (C–C–C 119 to 122°)", "C4": "2 C at 1.39 and 1.40 Å (123° apart) and 1 Br at 1.92 Å", "H1, H3, H4 and H6": "1 C at 1.08 Å", "H2": "1 O at 0.99 Å, facing 1 O at 1.72 Å (O–H···O 175°)", "H5": "1 O at 0.98 Å, facing 1 O at 1.78 Å (O–H···O 150°)", "B": "2 O at 1.37 Å (117° apart) and 1 C at 1.56 Å", "O1 and O2": "1 H at 0.98 to 0.99 Å and 1 B at 1.37 Å", "Br": "1 C at 1.92 Å"}, "lowest_mixture_of_other_formulas": [{"formula": "CH4", "space_group": "I-43m", "share_of_atoms": 0.312, "formation_energy_eV_per_atom": -0.258, "structure_is_from": "the Materials Project"}, {"formula": "C", "share_of_atoms": 0.312}, {"formula": "B2O3", "space_group": "Cmc2_1", "share_of_atoms": 0.156, "formation_energy_eV_per_atom": -2.582, "structure_is_from": "the Materials Project"}, {"formula": "(H3O)Br", "space_group": "R3m", "share_of_atoms": 0.156, "formation_energy_eV_per_atom": -0.827, "structure_is_from": "the Materials Project"}, {"formula": "HBr", "space_group": "Cmc2_1", "share_of_atoms": 0.062, "formation_energy_eV_per_atom": -0.264, "structure_is_from": "the Materials Project"}], "energy_above_that_mixture_meV_per_atom": 187}, "measured": ["Measured at 108 K: a = 4.957 Å, b = 7.056 Å, c = 10.757 Å, α = 95.77°, β = 92.22° and γ = 96.61° (Filthaus et al., Organic & Biomolecular Chemistry, 2008; COD 7150867). The relaxed volume is 6.9% smaller. In the measured cell, the relaxed fractional coordinates put every atom but H within 0.07 Å of its measured place, and every H within 0.21 Å. A measured place of H is often rough, above all where it was found with X-rays, which hardly see H and put it too near the atom that it is bonded to.", "Measured: volume 11.61 Å³/atom (108 K, diffraction)."], "structure": {"cell": {"a": 4.863, "b": 6.94, "c": 10.387, "alpha": 96.93, "beta": 90.74, "gamma": 96.29}, "sites": [["C", "2i", 0.0171, 0.3959, 0.3017], ["C", "2i", 0.0375, 0.7355, 0.1758], ["C", "2i", 0.1582, 0.4228, 0.864], ["C", "2i", 0.1628, 0.5888, 0.8016], ["C", "2i", 0.2159, 0.5572, 0.3362], ["C", "2i", 0.2283, 0.724, 0.2744], ["H", "2i", 0.041, 0.8658, 0.1275], ["H", "2i", 0.2355, 0.0835, 0.4957], ["H", "2i", 0.3021, 0.4166, 0.9433], ["H", "2i", 0.3648, 0.5496, 0.4137], ["H", "2i", 0.3947, 0.8499, 0.6083], ["H", "2i", 0.3876, 0.844, 0.3023], ["B", "2i", 0.0158, 0.2206, 0.3834], ["O", "2i", 0.2168, 0.896, 0.59], ["O", "2i", 0.2604, 0.1855, 0.4371], ["Br", "2i", 0.4172, 0.8084, 0.8725]], "relaxed_in": "r²SCAN+rVV10", "before_relaxation": {"source": "a measured one from the Crystallography Open Database", "space_group": "P-1", "cell": {"a": 4.957, "b": 7.056, "c": 10.757, "alpha": 95.77, "beta": 92.22, "gamma": 96.61}, "sites": [["C", "2i", 0.0183, 0.393, 0.2995], ["C", "2i", 0.0422, 0.7284, 0.1717], ["C", "2i", 0.1532, 0.4276, 0.8666], ["C", "2i", 0.1605, 0.5918, 0.8035], ["C", "2i", 0.216, 0.5528, 0.3331], ["C", "2i", 0.2289, 0.718, 0.2704], ["H", "2i", 0.048, 0.8416, 0.1304], ["H", "2i", 0.237, 0.101, 0.482], ["H", "2i", 0.2794, 0.4221, 0.9345], ["H", "2i", 0.3441, 0.5481, 0.4004], ["H", "2i", 0.356, 0.85, 0.607], ["H", "2i", 0.3646, 0.8228, 0.2951], ["B", "2i", 0.0146, 0.2192, 0.382], ["O", "2i", 0.2153, 0.8906, 0.5886], ["O", "2i", 0.2573, 0.1805, 0.4326], ["Br", "2i", 0.4154, 0.8076, 0.8703]]}}, "notes_on_the_results": {"notes": ["DFT reaches this structure both by itself and after a learned potential has taken the relaxation's first steps. No distortion of lower symmetry was looked for, except any that an order of spins or orbitals brings, so the crystal may be unstable against one.", "Its volume ends 7% smaller than in the measured structure from which it began. The calculation leaves out thermal and zero-point expansion.", "The strongest bonds, judged by their lengths, form separate C₆H₆BO₂Br groups, and the shortest contact between those is H–O at 1.72 Å. Between atoms other than H it is O–O at 2.68 Å.", "The formation energy is relative to graphite, H₂ molecules, α-rhombohedral B, O₂ molecules and solid Br₂.", "The relaxed crystal is itself among the listed phases, and the Materials Project or the COD lists a sample in its space group.", "No moments survive from a start with parallel spins.", "The band gap is direct, at the zone-boundary point k = (0.5, −0.5, 0.5). The conduction bands are as low at a point near k = (−0.48, 0.41, 0.25), to within 0.01 eV. Here k is in the reciprocal axes of the conventional cell."]}, "run_times": {"relaxation_and_ground_state": ["The learned potential PET-MAD, first guess at the structure, which DFT may not use (32 atoms): 22 s on 4 vCPUs (AMD EPYC).", "r²SCAN+rVV10 single point, 2 runs (32 atoms, 30 k-points, spin-polarised): 9 s each on 16 vCPUs (AMD EPYC).", "r²SCAN+rVV10 relaxation, 5 runs (32 atoms): from 7 s (30 k-points, 2 steps) to 22 s (30 k-points, 12 steps) on 16 vCPUs (AMD EPYC), summing to 71 s.", "r²SCAN+rVV10 single point with band energies, 2 runs (32 atoms, 30 k-points): 9 s (bands at 108 k-points) and 9 s (bands at 45 k-points) on 16 vCPUs (AMD EPYC).", "Together these used 30 vCPU-minutes."]}}